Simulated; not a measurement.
{"step": "SiH3CH3* → SiH2CH3* + H*", "covered_by": "iPr-dad*, 1 in the cell, or 0.6 a nm²", "abbreviations": {"iPr-dad": "1,4-diisopropyl-1,4-diazabutadiene, C8H16N2"}, "face": "CoSi(100)", "about": "Part of a network of reactions for the thermal atomic layer deposition of CoSi on itself. The slab was cut from the crystal at rev-vdW-DF2's lattice (a = 4.419 Å), and is 7.5 Å thick, with its lowest 50% of atoms held and Co and Si outermost. In rev-vdW-DF2 it had the lowest surface energy, by only 1 to 3%, of 29 endings of 6 low-index faces that aren't polar, each in its smallest cell, at chemical potentials midway between those of the film's equilibria with its two neighbouring solids. In rev-vdW-DF2's tests of this slab with Cl, CO and an adatom, a finer k-mesh than the energies' moved an energy of adsorption by up to 0.008 eV (0.5%), a wider cell (where the site was the same) by 0.005 eV (0.3%), and more held layers by 0.01 eV (0.7%), where the percentages are of those energies' mean size. The clean slab has no moment in rev-vdW-DF2, but r²SCAN+rVV10 has a magnetic state that is 20 meV an atom lower, which isn't used.", "method": "Plane-wave PAW DFT in our DFT code. rev-vdW-DF2 made the structures and vibrations, from starts that learned potentials proposed, and r²SCAN+rVV10, optB88-vdW and RPBE are single points on those structures. optB88-vdW is close kin to rev-vdW-DF2, so their agreement shows little. RPBE has no dispersion, so it binds large fragments too weakly, to the slab and to each other. A star marks what is adsorbed. Energies are electronic, with no zero-point energy unless they say so. PET-MAD ran with D3 dispersion. The slab is Co64Si64, with its lowest 64 atoms held, in a cell of 1.56 nm² by 25 Å, with a dipole correction. Its k-mesh is 2×2 shifted for structures and 2×2 shifted for energies, which are extrapolated from a Gaussian smearing of 0.2 eV. Each energy had a search for lower electronic states. rev-vdW-DF2's also tested for a magnet, and the other methods have spin only where it found one. In a bond or a structure the slab's atoms are marked (s) and the layer's (l), and z is from the slab's highest atom under the layer alone. Atoms count as bonded within 1.22 times the sum of their covalent radii plus 0.1 Å, and hollows of different stacking aren't told apart. Wavenumbers are with the slab held still, so by the reduced mass the stretch of a bond to one of its atoms is too low, by up to about half where that atom is much the lighter. The layer is held still too, so the stretch of a heavy atom's bond to one of its light atoms can be several times too low. The layer's copies are spectators, and whatever the equation names is added to them. Every structure has that same count, which stay whole on the slab but are arranged anew, and its energy is taken against the layer alone, as its own search arranged it, which needn't be the lowest way. What is added can squeeze the spectators into the rest of a small cell, which can cost more than on a wide face at this coverage. Only a metal atom that is added, bare or in a complex, may bond to spectators, and not if one of its ligands is their like. Any other bond to one counts as another species, and so as another step. Whether such a layer would form, or last at a process's temperature, isn't tested here. Each reactant and product is at its lowest found, in a cell of its own with the whole layer. But SiH3CH3* was sought by landing the free molecule, so a lower form may lie behind a barrier. A path may pass through such a form, and the values still count from the given one.", "the_layer_alone_in_rev-vdW-DF2": {"copies_by_their_bonds": {"C to 1 Co; C to 1 Co and 1 Si; N to 1 Co and 1 Si; N to 1 Si": 1}}, "search": "The learned potential PET-MAD began 18 scans and 40 guesses with the bonds half made, tried tops in 96 further arrangements of the spectators, and refined the lowest. DFT tried 3 of its lowest paths, and a lower one may exist. Moves between sites, of the spectators too, are taken to be faster than the step.", "known_errors": ["Against 15 barriers of small molecules on Ru, Rh, Ir and NiAl, derived from measurements (three are those of functionals that match molecular beams, one of them RPBE), the mean absolute error was 0.41 eV (46% of the mean size) in rev-vdW-DF2, 0.50 (55%) in r²SCAN+rVV10, 0.35 (39%) in optB88-vdW and 0.16 (18%) in RPBE. On average rev-vdW-DF2 put the 7 from the gas 0.56 eV (77%) too low, the 5 splittings on the surface 0.29 eV (31%) too low and the 3 recombinations 0.28 eV (22%) too high. In rev-vdW-DF2, 29 differences between them of over 0.2 eV (0.87 on average) were 58% off, and 86% had the right sign. So rev-vdW-DF2 missed our pass mark (0.2 eV and 25%, with differences under 50% off and 85% right in sign). RPBE met it. Trends between faces are barely tested. No measured case had a halogen, a precursor or a large ligand, or was on Mo or a silicide.", "That check is of clean faces. Among spectators only two values were checked, water's binding among O on Ru and CO's barrier to burning among O on Rh (with 0.44 of a layer, against the measured 0.5), and the mean absolute error was 0.18 eV (20% of the mean size) in rev-vdW-DF2, 0.33 (37%) in r²SCAN+rVV10, 0.18 (21%) in optB88-vdW and 0.27 (30%) in RPBE. These are too few for a pass.", "A lower arrangement may exist. A fragment that is no step's reactant has seldom had such a start.", "Of 161 random states and tops on covered faces, a search twice as long from another seed found one lower by over 0.1 eV for 29 (18%), by 1.12 eV at most, and only a higher one for 25. It found one for 1 of the 2 that had none.", "In 14 random cases with no spin in the narrower cells, VASP's r²SCAN+rVV10 gave the saddles' heights over their two ends within 0.008 eV of this program's on average (1.0% of their mean size), and 0.04 eV at worst."], "outcome": "The top is a saddle that was converged on DFT's forces, with a negative curvature along its mode. DFT relaxations from its two sides gave the structures before and after it. Those could stop at 0.05 eV/Å, so either may be a shelf and no true minimum.", "top_above_the_reactants_eV": {"covered": {"rev-vdW-DF2": 0.23, "r²SCAN+rVV10": 0.26, "optB88-vdW": 0.26, "RPBE": 0.35, "range": "0.12 eV, 44% of their mean size (0.03 eV without RPBE)"}}, "top_above_the_free_molecule_eV": {"covered": {"rev-vdW-DF2": -1.02, "r²SCAN+rVV10": -1.19, "optB88-vdW": -0.95, "RPBE": -0.15, "range": "1.04 eV, 126% of their mean size (0.24 eV without RPBE)", "signs": "agree"}, "clean": {"rev-vdW-DF2": -1.01, "r²SCAN+rVV10": -1.25, "optB88-vdW": -0.88, "RPBE": -0.3}}, "top_above_the_products_eV": {"covered": {"rev-vdW-DF2": 0.78, "r²SCAN+rVV10": 0.92, "optB88-vdW": 0.68, "RPBE": 0.59, "range": "0.33 eV, 44% of their mean size (0.24 eV without RPBE)"}, "clean": {"rev-vdW-DF2": 0.48, "r²SCAN+rVV10": 0.54, "optB88-vdW": 0.41, "RPBE": 0.39}}, "reaction_energy_eV": {"covered": {"rev-vdW-DF2": -0.55, "r²SCAN+rVV10": -0.67, "optB88-vdW": -0.42, "RPBE": -0.24, "range": "0.43 eV, 91% of their mean size (0.25 eV without RPBE)", "signs": "agree"}}, "rise_of_the_top_from_the_clean_face_eV": {"rev-vdW-DF2": -0.01, "r²SCAN+rVV10": 0.05, "optB88-vdW": -0.07, "RPBE": 0.15, "range": "0.22 eV, of values near zero (0.12 eV without RPBE)", "signs": "differ"}, "entrance": "PET-MAD pressed the molecule through the layer onto the slab and lifted it off in several ways, and DFT relaxed only the highest point of the lowest one or two, with the height of its centre held and springs that keep its bonds from stretching far, which can raise it. A point whose layer then moved by over 0.8 Å is passed over, so the easiest way in may be lower. It lay 5.5 Å from the slab, and at -0.08 eV against the free molecule in rev-vdW-DF2. So no clear barrier over the gas was seen, but the potential may hide one further in. The layer moved by up to 0.4 Å in that relaxation, so a point further in may lie higher.", "rates": {"about": "By transition-state theory, at kT/h over the highest in free energy of the top and the two sides, with no tunnelling, diffusion or count of equivalent paths. Where two fragments meet, a constant is per site, and is to be multiplied by both coverages. The adsorbate's atoms vibrate harmonically on a rigid slab, with imaginary modes and those under 50 cm⁻¹ raised to that, which understates the entropy of what is loosely bound. They leave out the layer's own vibrations and the entropy of its arrangements.", "°C": [200, 300, 400], "forward": {"rev-vdW-DF2_zero_point_change_to_the_top_eV": -0.07, "rev-vdW-DF2_prefactor_over_the_top_at_300_°C_per_s": "1.2e+13", "log10_rate_constant_per_s": {"rev-vdW-DF2": [11.3, 11.6, 11.9], "r²SCAN+rVV10": [11.0, 11.4, 11.7], "optB88-vdW": [11.0, 11.4, 11.7], "RPBE": [10.0, 10.6, 11.0], "range": [1.3, 1.0, 0.9], "range_without_RPBE": [0.3, 0.2, 0.2]}}, "backward": {"rev-vdW-DF2_zero_point_change_to_the_top_eV": -0.03, "rev-vdW-DF2_prefactor_over_the_top_at_300_°C_per_s": "3.1e+13", "log10_rate_constant_per_s": {"rev-vdW-DF2": [5.4, 6.8, 7.9], "r²SCAN+rVV10": [3.9, 5.6, 6.8], "optB88-vdW": [6.5, 7.7, 8.6], "RPBE": [7.4, 8.5, 9.3], "range": [3.5, 2.9, 2.5], "range_without_RPBE": [2.6, 2.1, 1.8]}}, "from_the_gas": {"about": "Of an ideal gas that is trapped at every collision, and then either leaves or takes this step, on 15 sites a nm². It assumes a free way to where the path begins, which may be a ready hole in the layer, so the real chance may be orders of magnitude lower.", "collisions_per_site_and_s_at_10_Pa": [12000.0, 11000.0, 10000.0], "log10_chance_per_collision_if_the_way_in_is_free": {"rev-vdW-DF2": [0.0, 0.0, 0.0], "r²SCAN+rVV10": [0.0, 0.0, 0.0], "optB88-vdW": [0.0, 0.0, 0.0], "RPBE": [-1.2, -1.4, -1.5], "range": [1.2, 1.4, 1.5], "range_without_RPBE": [0.0, 0.0, 0.0]}}}, "in_rev-vdW-DF2": {"apart": {"SiH3CH3*": "Si to 1 Co and 1 Si; H to 1 Co", "SiH2CH3*": "Si to 2 Co and 2 Si; H to 1 Co", "H*": "H to 1 Co"}, "along_the_path": {"before": {"eV_against_the_top_on_the_structures_mesh": -0.21, "parting_Si5–H7_Å": 1.82, "bonded": "Si to 1 Co and 1 Si; H to 1 Co; H to 1 Si"}, "top": {"eV_against_the_top_on_the_structures_mesh": 0.0, "parting_Si5–H7_Å": 2.46, "bonded": "Si to 1 Co and 1 Si; H to 1 Co"}, "after": {"eV_against_the_top_on_the_structures_mesh": 0.0, "parting_Si5–H7_Å": 2.6, "bonded": "Si to 1 Co and 1 Si; H to 2 Co"}}, "at_the_top": {"bonds_to_the_slab_Å": {"Si5–Co(s)": [2.28], "Si5–Si(s)": [2.88], "H7–Co(s)": [1.55]}, "own_bonds_Å": {"C1–H2": 1.1, "C1–H3": 1.1, "C1–H4": 1.1, "C1–Si5": 1.9, "Si5–H6": 1.51, "Si5–H8": 1.53}, "bader_charge_e": -0.14, "bader_charges_e": {"C1": -0.68, "H2": 0.0, "H3": 0.01, "H4": -0.01, "Si5": 2.05, "H6": -0.66, "H7": -0.19, "H8": -0.67}, "work_function_eV": {"the_layer_alone": 3.91, "with_it": 4.02}, "wavenumbers_cm-1": "324i 31 63 95 163 191 264 369 432 590 647 678 848 857 909 1217 1401 1405 1669 1933 2082 2923 2997 3008", "moment_of_the_cell_μB": {"the_layer_alone": 0.19, "with_it": 0}, "to_the_nearest_spectators_Å": ["H6–H(l) 2.42"], "structure_Å": "C1 0.00 0.00 3.18; H2 -0.31 0.15 4.22; H3 -0.63 -0.79 2.73; H4 1.04 -0.35 3.17; Si5 -0.15 1.61 2.18; H6 0.64 2.67 2.90; H7 1.82 1.56 0.70; H8 -1.59 2.07 2.42; Si(s) -1.72 2.53 -0.05; Co(s) 0.44 1.50 -0.02; H(l) 1.60 4.86 3.29"}}, "notes": ["Some of the clean face's values are from a cell of another width."], "doubts": ["Some of these results are doubtful; see the notes after them."], "notes_on_the_results": {"doubts": ["SiH3CH3* has a moment, but r²SCAN+rVV10 would make the whole slab a magnet. So that method ran without spin, and its energy includes rev-vdW-DF2's change with spin, of -0.00 eV.", "In rev-vdW-DF2 1 of 5 starts of SiH3CH3* didn't stay as they were. The lowest of those became SiH2CH3* + H*, 0.03 eV above the given state, which may be short-lived.", "On PET-MAD 8 of 56 starts of SiH3CH3* broke up, so it may split where it reaches the slab, as most of those starts put it in a ready hole in the layer. Its state is only the lowest that stayed whole.", "SiH2CH3* has a moment, but r²SCAN+rVV10 would make the whole slab a magnet. So that method ran without spin, and its energy includes rev-vdW-DF2's change with spin, of -0.00 eV.", "The layer alone has a moment, but r²SCAN+rVV10 would make the whole slab a magnet. So that method ran without spin, and its energy includes rev-vdW-DF2's change with spin, of -0.00 eV."]}, "run_times": ["a search for a fragment's layers with the learned potential PET-MAD (284 atoms): 8,229 s on 16 vCPUs (AMD EPYC).", "anneals by molecular dynamics, and relaxations with a learned potential, and not DFT (154 atoms): 117 s on one shared H100.", "relaxations with a learned potential, and not DFT (154 atoms): 3 s on one shared H100.", "rev-vdW-DF2 relaxation of a slab in our DFT code, 5 runs (154 atoms): 309 to 691 s each on 16 vCPUs (AMD EPYC).", "rev-vdW-DF2 single point on a slab in our DFT code, with a search for lower electronic states, 4 runs (154 to 162 atoms): 78 to 3,207 s each on 16 vCPUs (AMD EPYC, Intel Xeon).", "a search for a fragment's poses with the learned potential PET-MAD (136 atoms): 539 s on 16 vCPUs (Intel Xeon).", "a search for a step's saddles with the learned potential PET-MAD, 2 runs (136 to 162 atoms): 1,588 to 3,099 s each on 16 vCPUs (AMD EPYC, Intel Xeon).", "a search for a fragment's poses among spectators with the learned potential PET-MAD (162 atoms): 2,160 s on 16 vCPUs (Intel Xeon).", "rev-vdW-DF2 search for a saddle and its ends in our DFT code, with the learned potential PET-MAD choosing the steps (162 atoms): 2,448 s on 16 vCPUs (Intel Xeon).", "r²SCAN+rVV10 single point on a slab in our DFT code, with a search for lower electronic states, 2 runs (154 to 162 atoms): 317 to 356 s each on 16 vCPUs (AMD EPYC, Intel Xeon).", "optB88-vdW single point on a slab in our DFT code, with a search for lower electronic states, 2 runs (154 to 162 atoms): 65 to 1,054 s each on 16 vCPUs (AMD EPYC, Intel Xeon).", "RPBE single point on a slab in our DFT code, with a search for lower electronic states, 2 runs (154 to 162 atoms): 42 to 1,480 s each on 16 vCPUs (AMD EPYC, Intel Xeon).", "rev-vdW-DF2 force constants of an adsorbate by finite differences in our DFT code, 2 runs (162 atoms): 1,467 to 1,534 s each on 16 vCPUs (Intel Xeon)."]}